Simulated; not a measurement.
{"formula": "Na2HfSi2O7", "space_group": "P-1", "property": "point defect", "of": {"defect": "F on O's site", "site": ["O", "2i", 0.3879, 0.3713, 0.6627]}, "method": {"name": "HSE06 supercell at one k-point, with the atoms held where r²SCAN left them after a search in PBEsol, and corrected for its size", "program": "VASP 6.6.1, with our DFT code for the band gap and the permittivities, and pydefect 0.10.1 for the correction"}, "notes": ["The remaining notes are on the crystal's structure and ground state.", "The gap in r²SCAN is typically 20 to 30% too narrow, by our tests."], "caution": "Some of these results are doubtful; see the notes after them.", "structure": {"cell": {"a": 5.43, "b": 6.558, "c": 8.839, "alpha": 70.98, "beta": 87.72, "gamma": 86.04}, "sites": [["Na", "2i", 0.2399, 0.3875, 0.1057], ["Na", "2i", 0.2604, 0.1539, 0.5072], ["Hf", "2i", 0.2783, 0.7925, 0.2725], ["Si", "2i", 0.1867, 0.5606, 0.6643], ["Si", "2i", 0.2737, 0.8516, 0.8549], ["O", "2i", 0.0363, 0.0092, 0.7863], ["O", "2i", 0.0978, 0.5062, 0.326], ["O", "2i", 0.2196, 0.6139, 0.8348], ["O", "2i", 0.2167, 0.7804, 0.5138], ["O", "2i", 0.3218, 0.7849, 0.0438], ["O", "2i", 0.3879, 0.3713, 0.6627], ["O", "2i", 0.4738, 0.0701, 0.2463]], "relaxed_in": "r²SCAN", "starting_structure": "a calculated one from the Materials Cloud three-dimensional crystals database, as copied in the data set Massive Atomic Diversity"}, "values": {"host_band_gap_eV": 6.48, "stable_charges": [1, -1], "transition_levels": [{"charges": "+1/-1", "above_valence_band_eV": 5.25, "below_conduction_band_eV": 1.23}]}, "ground_state": {"method": "r²SCAN", "program": "our DFT code", "energy_above_hull_meV_per_atom": 0, "magnetic_order": "none"}, "notes_on_the_results": {"notes": ["Charges from +1 to −3 were calculated, in a supercell of 96 atoms whose images lie 10.6 Å apart. There, at one mean-value k-point, away from Γ, VASP relaxed 21 defect structures with PBEsol, and then, with r²SCAN, the best at each charge that the defect held. A relaxation stops, often at its first step in the second functional, once it is predicted to gain under 4 meV more in the first or 8 meV in the second, and that gain is counted. One that runs out of steps may have up to 50 meV left. The size correction (after Kumagai and Oba) uses a static permittivity of 8.0 to 12.0 by axis. Of three sites it is on the one that is lowest at a charge of +1, by 0.07 and 1.03 eV in PBEsol. Its other charges were started only there, and on another site its levels may differ. Of the seven sites that O has, only three were calculated.", "VASP then ran HSE06 on five of the defect's structures and on the perfect cell, with the atoms held. Those are the states that were stable in r²SCAN or might become so, and the hybrid hasn't tested any other charge. The valence-band top is the perfect cell's highest level, moved by r²SCAN's step from its k-point to the true top, and the gap of 6.5 eV is HSE06's by our DFT code. These values leave out spin–orbit coupling, which hardly changes the ground state's gap.", "As the Fermi level rises through the gap, the defect's charge goes from +1 to −1. (+1/−1) lies 5.25 eV above the valence-band top and 1.23 eV below the conduction-band bottom. It takes more than one electron at once (negative U), and there the charge 0 lies 1.16 eV higher by a hydrogen-like estimate.", "Counting from the valence-band top, the study from r²SCAN's energies, in the same gap, has (+1/−1) at 5.18 eV.", "At a charge of +1, it has 1 Si at 1.66 Å, 1 Hf at 2.32 Å and 1 Na at 2.59 Å, where O had 1 Si at 1.60 Å, 1 Hf at 2.04 Å and 1 Na at 2.43 Å. At a charge of −1, it has 1 Si at 1.88 Å and 1 Hf at 2.32 Å, where O had 1 Si at 1.60 Å, 1 Hf at 2.04 Å and 1 Na at 2.43 Å (of which 1 Na is now 3.49 Å away and 1 Si is now 2.73 Å away), and lies 2.1 Å off the site.", "At a charge of −1 it has moved so far that it is really an interstitial beside a vacancy. Only the nearest neighbours are listed, so longer bonds may be left out.", "HSE06 often makes so wide a gap too narrow, by a few tenths of an eV or, in the widest, by over 2 eV, so levels may lie further from one edge or both than is given, and one just inside the true gap may be missed."], "on_the_method": {"known_error": "Twenty donors' levels were 0.13 eV from measured ones on average, but the eight deeper than 0.1 eV were 0.3 off and the worst 1.2."}}, "run_times": {"this_property": ["Our DFT code, r²SCAN single point (24 atoms, 45 k-points): 7 s on 16 vCPUs (AMD EPYC).", "Our DFT code, HSE06 single point (24 atoms, 18 k-points): 53 s on 16 vCPUs (AMD EPYC).", "Our DFT code, r²SCAN single point with band energies (24 atoms, 72 k-points, bands at 4 k-points): 9 s on 16 vCPUs (AMD EPYC).", "Our DFT code, r²SCAN DFPT Γ-point phonons, permittivity and Born charges with their ground state (24 atoms, 45 k-points, further k-points of its own for the field's response): 70 s on 16 vCPUs (AMD EPYC).", "pydefect, finite-size charge corrections, 29 runs: 2 to 3 s each on 4 vCPUs, summing to 70 s.", "Its runs, timed or not, include those on the perfect crystal, and the semilocal search for the defect's structures."]}}